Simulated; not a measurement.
{"formula": "NaLi2Ru6O12", "space_group": "P-6", "property": "relaxed structure and formation energy", "method": {"name": "r²SCAN", "program": "dft", "known_error": "On oxides and halides in our tests, it missed measured formation enthalpies by 0.07 eV per atom and volumes by 1% on average. Its competing phases and elements may have used any of our builds. Put on one zero, their energies agreed within 0.13 meV per atom in nine of ten, but about one magnetic run in fifty ended in another state."}, "notes": ["A learned potential took the relaxation's first steps, and DFT finished it. No distortion of lower symmetry was looked for, except any that an order of spins or orbitals brings, so the crystal may be unstable against one.", "The hull is built from a list of measured and predicted phases of these elements, in the same method. Most of those were relaxed by a learned potential and then loosely by DFT, which in a few left the potential's cell as it was.", "In our tests the cohesive energies of 22 transition metals missed by 0.4 eV per atom on average, and a compound carries its elements' errors in proportion.", "The states at the Fermi level are averaged over about 0.1 eV.", "A label such as Li1 counts that element's sites, in the structure's order.", "The formation energy is relative to bcc Na, bcc Li, hcp Ru and O₂ molecules.", "The relaxed crystal is itself among the listed phases, one from the Materials Project.", "Without a U, r²SCAN can turn an insulating oxide or halide with moments into a metal.", "The calculation leaves out spin–orbit coupling, which is strong on Ru, and can change or remove the moments, and with them the order and any gap.", "r²SCAN can give a metal moments that are too large, or that the real one lacks, and can choose the wrong order."], "caution": "Some of these results are doubtful; see the notes after them.", "values": {"formation_energy_eV_per_atom": -1.304, "energy_above_hull_meV_per_atom": 46, "cohesive_energy_eV_per_atom": 4.93, "band_gap_eV": 0.0, "states_at_fermi_level_per_eV_per_atom": 0.32, "unenhanced_sommerfeld_coefficient_mJ_per_K2_per_mol_of_atoms": 0.75, "density_g_per_cm3": 6.57, "volume_Å3_per_atom": 10.05, "magnetic_order": "ferrimagnetic", "kind_of_order_is_decided_in_this_method": true, "net_moment_μB_per_formula_unit": 0.91, "dimensions_of_bonding": 3, "is_polar": false, "nearest_neighbours_Å": {"Ru–O": 1.95, "Li–O": 2.14, "Na–O": 2.52}, "neighbours": {"Na": "9 O (3 at 2.52 and 6 at 2.69 Å)", "Li1 and Li2": "6 O at 2.14 to 2.15 Å [LiO₆ trigonal prism]", "Ru1 and Ru2": "6 O at 1.95 to 2.06 Å [RuO₆ octahedron, angles 79 to 99°]", "O1": "3 Ru (1 at 1.95 and 2 at 1.97 Å) and 1 Na at 2.52 Å", "O2 and O3": "3 Ru at 2.04 to 2.06 Å and 2 Li at 2.14 to 2.15 Å", "O4": "3 Ru (2 at 2.01 and 1 at 2.02 Å) and 2 Na at 2.69 Å"}, "shortest_distances_of_other_pairs_Å": {"Na–Na": 2.74, "Li–Li": 2.74, "Ru–Ru": 2.74, "Li–Ru": 2.94, "Na–Ru": 3.26}, "lowest_mixture_of_other_formulas": [{"formula": "RuO2", "space_group": "P4_2/mnm", "share_of_atoms": 0.536, "formation_energy_eV_per_atom": -1.193, "structure_is_from": "the Materials Project"}, {"formula": "Li2RuO3", "space_group": "C2/m", "share_of_atoms": 0.238, "formation_energy_eV_per_atom": -1.718, "structure_is_from": "OQMD"}, {"formula": "Na3LiRu2O6", "space_group": "C2/m", "share_of_atoms": 0.191, "formation_energy_eV_per_atom": -1.584, "structure_is_from": "OQMD"}, {"formula": "Ru", "share_of_atoms": 0.036}], "energy_above_that_mixture_meV_per_atom": 46}, "structure": {"cell": {"a": 9.425, "c": 2.743}, "sites": [["Na", "1a", 0, 0, 0], ["Li", "1c", "1/3", "2/3", 0], ["Li", "1f", "2/3", "1/3", 0.5], ["Ru", "3j", 0.0151, 0.3535, 0], ["Ru", "3k", 0.3608, 0.346, 0.5], ["O", "3j", 0.1112, 0.8061, 0], ["O", "3j", 0.5463, 0.4122, 0], ["O", "3k", 0.1323, 0.5382, 0.5], ["O", "3k", 0.2804, 0.103, 0.5]], "relaxed_in": "r²SCAN", "before_relaxation": {"source": "a calculated one from the Materials Project", "space_group": "P-3", "cell": {"a": 9.573, "c": 2.765}, "sites": [["Na", "1a", 0, 0, 0], ["Li", "2d", "1/3", "2/3", 0.2508], ["Ru", "6g", 0.0164, 0.3583, 0.2499], ["O", "6g", 0.1064, 0.8121, 0.2515], ["O", "6g", 0.1329, 0.5437, 0.7487]]}}, "notes_on_the_results": {"notes": ["The crystal's relaxation moved far from the starting structure.", "The crystal's relaxation began in space group P-3 with 21 atoms in the primitive cell, and didn't keep that symmetry.", "Through its 9 O, Na shares faces with 2 Na and 3 Ru, edges with 6 Ru, and corners with 6 Ru. Through its 6 O, each Li shares faces with 2 Li, edges with 3 Ru, and corners with 12 Ru. Through its 6 O, Ru1 shares a face with 1 Na, edges with 1 Li and 4 Ru, and corners with 2 Na, 4 Li and 4 Ru (Ru–O–Ru 125 to 131°). Through its 6 O, Ru2 shares edges with 2 Na, 1 Li and 4 Ru, and corners with 4 Li and 4 Ru (Ru–O–Ru 125 to 131°).", "Another structure of this formula, one from the Materials Project in space group P-1, lies 33 meV per atom below the crystal. That structure has a formation energy of −1.338 eV per atom and 10.0 Å³ per atom, and is listed with 42 atoms in its primitive cell. On its own mesh of k-points, that structure's gap is 0.1 eV in r²SCAN (a full calculation may find another magnetic order, and a gap that differs by about 1 eV)."]}, "run_times": {"relaxation_and_ground_state": ["r²SCAN single point, 3 runs (21 atoms): from 13 s (90 k-points, light settings) to 23 s (81 k-points, spin-polarised) on 4 vCPUs (AMD EPYC), summing to 50 s.", "r²SCAN single point, 13 runs: from 10 s (21 atoms, 90 k-points, spin-polarised, light settings) to 50 s (21 atoms, 405 k-points, spin-polarised) on 16 vCPUs (AMD EPYC), summing to 4.3 min.", "r²SCAN relaxation, 11 runs (21 atoms, spin-polarised): from 30 s (224 k-points, 6 steps) to 2.7 min (192 k-points, 9 steps) on 16 vCPUs, summing to 16 min.", "r²SCAN single point, 2 runs (21 atoms, 90 k-points, spin-polarised, light settings): 64 s to 2.9 min each on 16 vCPUs (AMD EPYC).", "r²SCAN single point (21 atoms, 81 k-points, spin-polarised): 1.9 min on 4 vCPUs (AMD EPYC).", "r²SCAN relaxation, 4 runs (21 atoms, 224 k-points, spin-polarised): from 5.7 min (5 steps) to 20 min (18 steps) on 16 vCPUs (AMD EPYC), summing to 48 min.", "r²SCAN single point with band energies (21 atoms, 450 k-points, bands at 538 k-points, spin-polarised): 3.6 min on 16 vCPUs (AMD EPYC).", "Together these used 21 vCPU-hours."]}}